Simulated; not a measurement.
{"formula": "C20H42S2", "space_group": "P-1", "property": "refractive index and optical absorption", "method": {"name": "r²SCAN+rVV10 by independent particles, moved to HSE06's gap, without excitons, local fields, phonons or spin–orbit coupling", "program": "dft", "known_error": "In our tests on three crystals of molecules or rare-gas atoms the refractive index was 6 to 9% too high, partly because their relaxed cells are denser than the measured ones."}, "notes": ["The onsets rest on HSE06's gap, which is too narrow in such crystals, and leave out excitons, which lower a real edge and so take back much of that error, or reverse it. In our two tests, that gap lay 0.3 and 0.4 eV above the measured edge of absorption.", "Coordinates of k are in the reciprocal axes of the conventional cell.", "The remaining notes are on the crystal's structure and ground state.", "In a crystal of molecules, the gap in r²SCAN+rVV10 was typically 35 to 45% narrower than by G₀W₀ in our tests."], "structure": {"cell": {"a": 3.978, "b": 5.195, "c": 23.574, "alpha": 86.84, "beta": 87, "gamma": 87.79}, "sites": [["C", "2i", 0.0284, 0.4631, 0.1408], ["C", "2i", 0.0458, 0.3716, 0.487], ["C", "2i", 0.08, 0.2811, 0.8338], ["C", "2i", 0.1702, 0.5031, 0.08], ["C", "2i", 0.1954, 0.4002, 0.4263], ["C", "2i", 0.2266, 0.3125, 0.7729], ["C", "2i", 0.2871, 0.1433, 0.4004], ["C", "2i", 0.3225, 0.056, 0.747], ["C", "2i", 0.4364, 0.1719, 0.3396], ["C", "2i", 0.471, 0.0849, 0.6863], ["H", "2i", 0.0197, 0.4108, 0.9479], ["H", "2i", 0.0158, 0.5097, 0.3996], ["H", "2i", 0.0435, 0.4192, 0.7464], ["H", "2i", 0.1373, 0.8432, 0.165], ["H", "2i", 0.1786, 0.7453, 0.5121], ["H", "2i", 0.1852, 0.6646, 0.8582], ["H", "2i", 0.0672, 0.0776, 0.0525], ["H", "2i", 0.0629, 0.0263, 0.4013], ["H", "2i", 0.1001, 0.937, 0.7481], ["H", "2i", 0.2189, 0.363, 0.1668], ["H", "2i", 0.2253, 0.2619, 0.5137], ["H", "2i", 0.2652, 0.1781, 0.8604], ["H", "2i", 0.2563, 0.281, 0.313], ["H", "2i", 0.2904, 0.1937, 0.6597], ["H", "2i", 0.3791, 0.6345, 0.0777], ["H", "2i", 0.4197, 0.5171, 0.4254], ["H", "2i", 0.4482, 0.4323, 0.7716], ["H", "2i", 0.3053, 0.7975, 0.3148], ["H", "2i", 0.3397, 0.7107, 0.6613], ["H", "2i", 0.4669, 0.0338, 0.427], ["H", "2i", 0.5039, 0.9487, 0.7738], ["S", "2i", 0.3504, 0.2128, 0.0487]], "relaxed_in": "r²SCAN+rVV10", "starting_structure": "a measured one from the Crystallography Open Database"}, "values": {"refractive_index_at_long_wavelengths": 1.65, "electronic_permittivity": 2.73, "refractive_index_at_589_nm": 1.67, "refractive_index_at_589_nm_by_polarisation": {"at 44° from c": 1.65, "at 35° from a": 1.66, "at 24° from b": 1.69}, "birefringence_at_long_wavelengths": 0.032, "birefringence_at_589_nm": 0.035, "abbe_number": 57, "onset_of_direct_absorption_at_1_per_μm_eV": 5.9, "onset_above_band_gap_eV": 0.25, "onset_of_direct_absorption_at_10_per_μm_eV": 7.41, "direct_absorption_at_589_nm_per_μm": 0, "efficiency_of_an_ideal_solar_cell_0.5_μm_thick_by_direct_absorption_percent": 0.0}, "ground_state": {"method": "r²SCAN+rVV10", "program": "dft", "energy_above_hull_meV_per_atom": 37, "magnetic_order": "none"}, "notes_on_the_results": {"notes": ["Every transition is moved up by 0.98 eV, which makes the least direct gap 5.86 eV, as in HSE06. The band gap in HSE06 is 5.65 eV, and without phonons nothing is absorbed between the two.", "The transition across r²SCAN+rVV10's least direct gap, at the zone-boundary point k = (0.5, 0, 0), is weak: its Kane energy 2|p|²/m is 0.34 eV, as a mean over polarisations. The first transition at that point whose mean Kane energy is 1 eV or more lies 2.17 eV higher.", "Some polarisation reaches 1 per μm at 5.86 eV, and at 5.97 eV all of them do, a spread of 0.10 eV. The first polarisation lies at 42° from c and the last at 45° from a, 75° apart.", "Up to 13 eV, the mean ε₂, smoothed by 0.1 eV, has a peak of 4.4 at 12.2 eV.", "The remaining notes are on the crystal's structure and ground state.", "Its volume ends 10% smaller than in the measured structure from which it began. The calculation leaves out thermal and zero-point expansion."]}, "run_times": {"this_property": ["HSE06 single point with band energies (64 atoms, 18 k-points, bands at 7 k-points): 20 s on 16 vCPUs (AMD EPYC).", "r²SCAN+rVV10 single point with independent-particle optics (64 atoms, 36 k-points, 18-point k-mesh for the optics, 200 bands, k·p interpolation between the k-points): 43 s on 16 vCPUs (AMD EPYC).", "r²SCAN+rVV10 single point with independent-particle optics (64 atoms, 36 k-points, 1 k-point for the optics, 95 empty bands): 21 s on 16 vCPUs (AMD EPYC).", "Together these used 22 vCPU-minutes."]}}